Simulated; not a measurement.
{"formula": "NdNi2Si2", "space_group": "I4/mmm", "property": "surface energy and work function", "of": {"face": "(1 0 1)", "termination": "Si, with Ni at 0.44 Å beneath it as cut"}, "method": {"name": "r²SCAN on a slab", "program": "our DFT code", "known_error": "In our r²SCAN tests, work functions were 0.2 eV too low on average and up to 0.7 (37 faces of 16 crystals), and five elements' mean surface energies within 21% of measurement; compounds' are untested."}, "notes": ["The slab has no spin, so any moment that Ni would take up at the face is left out.", "The surface stress is rough: in our test on one face of a metal, it went from 0.8 to 1.9 N/m with the mesh and the thickness.", "The slab is bare and stoichiometric. A learned potential (PET-OMat) chose its cut and starting positions, from which r²SCAN relaxed it. A reconstruction may have been missed, and no other thickness was tried.", "The remaining notes are on the crystal's structure and ground state.", "Nd is calculated as trivalent, with its 4f electrons held in the core, so their moment and levels are left out. Its PAW file is pslibrary's, regenerated with an added f projector that was set by agreement with VASP."], "values": {"surface_energy_J_per_m2": 1.7, "work_function_eV": 4.75, "tensile_surface_stress_averaged_over_directions_N_per_m": 1.3, "outer_atoms_move_out_from_slab_middle_A": {"Si": -0.04}}, "structure": {"cell": {"a": 4.035, "c": 9.584}, "sites": [["Nd", "2a", 0, 0, 0], ["Ni", "4d", 0, 0.5, 0.25], ["Si", "4e", 0, 0, 0.368]], "relaxed_in": "r²SCAN", "starting_structure": "a measured one from the Crystallography Open Database", "slab": {"atoms": 20, "thickness_A": 14.9, "surface_cell": {"a": 4.04, "b": 5.58, "gamma": 111.2}}}, "ground_state": {"method": "r²SCAN", "program": "our DFT code", "energy_above_hull_meV_per_atom": 0, "magnetic_order_without_4f_moments": "none"}, "notes_on_the_results": {"notes": ["The cut breaks 19.1 Nd–Si (3.12 Å), 9.5 Nd–Ni (3.13 Å), 9.5 Ni–Ni (2.85 Å), 9.5 Ni–Si (2.31 Å) and 4.8 Si–Si (2.53 Å) bonds per nm², for the two new faces together.", "Another cut of this face gives 1.82 J/m²."]}, "run_times": {"this_property": ["The learned potential PET-OMat, first guess at the structure, which DFT may not use (5 atoms): 8 s on 4 vCPUs (AMD EPYC).", "The learned potential PET-OMat, screening and relaxations of candidate slabs, 3 runs (at most 112 atoms): from 37 s (1 face) to 2.6 min (12 faces) on 16 vCPUs (AMD EPYC), summing to 3.9 min.", "Our DFT code, r²SCAN relaxation in a fixed cell, 5 runs (cell with vacuum): from 17 s (15 atoms, 81 k-points, 5 steps) to 65 s (40 atoms, 36 k-points, 5 steps) on 16 vCPUs (AMD EPYC), summing to 3.1 min.", "Our DFT code, r²SCAN single point, 6 runs: from 20 s (10 atoms, 1,372 k-points) to 70 s (30 atoms, 98 k-points, cell with vacuum) on 16 vCPUs, summing to 4.3 min.", "Our DFT code, r²SCAN single point, 4 runs: from 14 s (5 atoms, 14×14×14 k-mesh) to 52 s (5 atoms, 2,548 k-points) on 4 vCPUs (AMD EPYC), summing to 2.5 min.", "Together these used 3.2 vCPU-hours.", "These runs were for 5 cuts of its faces together."]}}